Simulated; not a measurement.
{"formula": "NbMn2", "space_group": "P6_3/mmc", "property": "relaxed structure and ground state", "method": {"name": "vdW-DF3-opt2", "program": "VASP 6.6.1", "in_general": "The crystal is relaxed with density functional theory in VASP, a plane-wave PAW code, using vdW-DF3-opt2, a nonlocal van der Waals functional, with spin. DFT starts from a learned potential's guess (PET-MAD or PET-OMat) where that lies near the starting structure, and from the starting structure too where the guess goes far. A few collinear magnetic orders are tried wherever a moment survives, and the relaxation keeps the starting symmetry unless such an order lowers it. All this is at 0 K, for perfectly ordered crystals, without zero-point energy, spin–orbit coupling or a Hubbard U. VASP gives the energies, forces and stresses, and our own optimiser moves the atoms and the cell, with the stress corrected for the finite cutoff.", "caveats": ["This functional's exchange is a GGA's, which makes a magnetic insulator's gap far too narrow, or closes it. In our test rev-vdW-DF2 gave NiCl₂ 1.0 eV, where HSE06 gave 4.2."]}, "notes": ["This functional's exchange is a GGA's, which makes a magnetic insulator's gap far too narrow, or closes it. In our test rev-vdW-DF2 gave NiCl₂ 1.0 eV, where HSE06 gave 4.2."], "values": {"volume_Å3_per_atom": 12.92, "density_g_per_cm3": 8.69, "formation_energy_eV_per_atom": -0.194, "band_gap_eV": 0.0, "magnetic_order": "antiferromagnetic", "net_spin_moment_μB_per_formula_unit": 0.0, "largest_atomic_spin_moment_μB": 0.59}, "structure": {"cell": {"a": 4.776, "c": 7.847}, "sites": [["Nb", "4f", "1/3", "2/3", 0.0628], ["Mn", "2a", 0, 0, 0], ["Mn", "6h", 0.8286, 0.6572, 0.25]], "relaxed_in": "vdW-DF3-opt2", "starting_structure": "a calculated one from the Materials Project", "before_relaxation": {"space_group": "P6_3/mmc", "cell": {"a": 5.088, "c": 7.937}, "sites": [["Nb", "4f", "1/3", "2/3", 0.0601], ["Mn", "2a", 0, 0, 0], ["Mn", "6h", 0.8302, 0.6604, 0.25]]}}, "notes_on_the_results": {"notes": ["Relaxed NbMn₂: space group P6_3/mmc, 12 atoms in the primitive cell, 12.92 Å³ per atom, 8.69 g/cm³", "Neighbours: Nb has 12 Mn at 2.80 Å and 4 Nb (3 at 2.93 and 1 at 2.94 Å). Mn1 has 6 Mn at 2.42 Å and 6 Nb at 2.80 Å [icosahedron]. Mn2 has 6 Mn (2 at 2.32, 2 at 2.42 and 2 at 2.46 Å) and 6 Nb at 2.80 Å [icosahedron].", "Formation energy: −0.194 eV per atom, from bcc Nb (space group Im-3m) and antiferromagnetic fcc Mn (space group Fm-3m, not its usual form).", "Magnetism: undecided, since the lowest states are too close to rank with confidence. The results here are for one of them, which is antiferromagnetic, with no net moment. Spins are parallel out to 3.92 Å, and opposed in half of the Mn1–Mn2 pairs at 4.12 Å and in all of the Mn2–Mn2 pairs at 4.14 Å. That leaves out the Mn atoms with smaller moments. The moments within atomic spheres, whose radii are about 0.4 of each atom's shortest bond and so grow with it, are Mn1 ±0.59; Mn2 ±0.46 and ±0.27 μB. DFT often gives a metal weak moments that the real one lacks, so these may not be real.", "This is the lowest state found from 33 collinear starts. On the structure relaxed from parallel spins, rougher runs with fewer k-points give the states these energies in meV per magnetic atom, by the share of pairs that are opposed: this order (2/3 of Mn2–Mn2 at 2.32 Å and none of Mn1–Mn1 at 3.91 Å), −1.5; no moments, 0; all of Mn1–Mn1 at 3.91 Å (0.3 μB on only 1/4 of the Mn), +0.6. With each relaxed and with the full k-points, this state lies 2.2 meV per magnetic atom below the state without moments. The atoms that count as magnetic here are 3/4 of the Mn.", "This order strains the crystal by up to 0.2%, which is averaged out in the structure above.", "Band gap (vdW-DF3-opt2): none, so it is a metal. The density of states at the Fermi level, averaged over about 0.1 eV, is 1.44 per eV per atom."]}, "run_times": {"this_calculation": ["VASP, vdW-DF3-opt2 single point, 35 runs (12 atoms): from 1.7 min (196 k-points, light settings) to 41 min (192 k-points, spin-polarised, light settings) on 16 vCPUs, summing to 6.6 h.", "VASP, vdW-DF3-opt2 single point, 7 runs (24 atoms, spin-polarised): from 21 min to 51 min (both of those: 96 k-points, light settings) on 32 vCPUs, summing to 3.7 h.", "The learned potential PET-OMat, finite-difference Hessian to precondition DFT's relaxation, 8 runs: from 8 s (12 atoms) to 14 s (24 atoms) on 4 vCPUs, summing to 94 s.", "VASP, vdW-DF3-opt2 relaxation, 5 runs (12 atoms): from 9.0 min (196 k-points, 4 steps) to 40 min (144 k-points, spin-polarised, 8 steps) on 16 vCPUs, summing to 2.3 h.", "VASP, vdW-DF3-opt2 relaxation, 3 runs (24 atoms, spin-polarised): from 1.8 h (72 k-points, 3 steps) to 2.4 h (60 k-points, 9 steps) on 32 vCPUs, summing to 6.6 h.", "VASP, vdW-DF3-opt2 single point with band energies (24 atoms, 160 k-points, bands at 102 k-points, spin-polarised): 82 min on 32 vCPUs (AMD EPYC).", "Together these used 515 vCPU-hours."]}}